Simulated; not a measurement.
{"film": "amorphous In–Ga–Zn oxide (In:Ga:Zn = 2:3:1)", "defect": "an oxygen vacancy", "method": "Plane-wave PAW DFT in VASP 6.6.1, with the potentials In_d, Ga_d_GW, Zn, O and H, at 450 eV, in a periodic amorphous cell of about 72 metal atoms, made self-consistent at the one k-point (¼, ¼, ¼). Each run begins with a rough one in PBEsol, which in a charged cell gives a BRMIX warning, as it starts from neutral atoms. Every run is a single point at a structure that r²SCAN relaxed in our DFT code, in a cell that a learned potential had quenched. A defect's structure is a minimum from a search about one site. It needn't be the lowest there, nor its charge the stable one. The cell has one defect for about 100 O, and a uniform background cancels any charge. Its O are matched to the perfect film's by the least movement, which also names any vacant site, and a distance from the defect is from the nearest of that site and its H. r²SCAN and LAK are meta-GGAs, and HSE06 is a screened hybrid. A shift is a core electron's binding energy, as XPS sees it, less its element's mean in the perfect cell. An initial-state shift has no hole, and is that of the depth of r²SCAN's 1s level, for the metals too. A shift with the hole comes from the cost in total energy of taking an electron from one atom's O 1s, In 3d, Ga 2p or Zn 2p shell and out of the cell, while the valence electrons relax, without spin, and the atoms and the other core electrons are held. That cost less the 1s level's depth is set against its mean over eight O, or two atoms of that metal, drawn at random from the perfect cell, and the difference is added to the initial-state shift. A defect's cell is aligned with the perfect one on the levels of the half of the atoms that lie furthest from the defect. The atoms described are any hydroxyl's O, the nearest metal to any H on metal and, where electrons are trapped, the nearby metal or pair of metals whose spheres gain most s electrons in r²SCAN. Beside an H, those must also match the metals that hold the electrons in our DFT code. If that leaves no O or no metal, the most changed one is added, which is that within 4 Å whose 1s level the defect moves most, up or down. In, Ga and Zn count as bonded to O within 2.65, 2.35 and 2.5 Å, and to H within 2.45, 2.2 and 2.25, and H to O within 1.3.", "film's_making": "The film is modelled by 8 cubic, periodic and stoichiometric cells of 174 atoms, with no surface and no hydrogen of their own. A learned potential cooled each from a melt, at 10 K/ps from 1,900 to 700 K, at no pressure. r²SCAN relaxed the cells to zero pressure, though a cube keeps a shear stress of about 1 GPa, and aged them: it put a vacancy (neutral, and +2) or a proton at each O, or a hydride beside each metal atom, relaxed, undid that and relaxed again, and kept any form that was over 0.04 eV lower with no O–O or metal–metal bond. A wider search can still find lower ones. A sputtered or ALD film isn't made so, and its structure may differ.", "known_errors": "An initial-state shift can have the wrong sign beside a defect: in our first 450 or so defects, r²SCAN's hole added 0.4 to 1.0 eV at a hydroxyl, and took 0.3 to 1.0 eV from a metal with trapped electrons, 0.2 ± 0.1 from a hydride's metal and 0.1 ± 0.2 from an O beside a vacancy. Beside a charged defect that was alone, with no free carriers, the shifts would be roughly 0.2 eV higher for each positive charge and lower for each negative one, which can be 100% of them, and that isn't added. The few drawn atoms leave the zero of the shifts with a hole unsure by about 0.04 eV, or 8% of a shift of 0.5 eV. In five defects' cells, a cutoff of 600 eV or four k-points moved r²SCAN's shifts by at most 0.01 eV, or 2% of their mean size. Between gases, such shifts were within about 5% of those of PySCF with all electrons, though each metal had only two or three gases. No larger cell was tried, and no second code has repeated a film.", "lab_check": "Against hydroxyls' measured O 1s shifts in eight crystalline hydroxides and oxyhydroxides, r²SCAN's were 14% (0.16 eV) off on average, mostly too small, which passes our bar of 25%. LAK's and HSE06's were 12% off. In amorphous InGaZnO₄, ZnGa₂O₄ and ZnAl₂O₄, seven separations of O 1s from a metal's line, less the same in that metal's own oxide, were 92% (0.23 eV) off in r²SCAN, which misses that bar, though the sources themselves scatter by 0.1 to 0.3 eV. The shifts of metal–metal bonds in GaSe and InSe had the right sign and were 33% too small, but are too few for a test. No shift at a vacancy or a hydride was checked.", "series": "XPS shifts: oxygen vacancies in amorphous In–Ga–Zn oxide (In:Ga:Zn = 2:3:1)", "cell": {"name": "cell 1, site 162", "atoms_with_no_defect": "In24 Ga36 Zn12 O102", "side_Å": 13.03, "film's_density_g/cm³": 5.81}, "charge": "0", "metals_about_the_vacant_site_in_the_perfect_film": "InGa2", "atoms_within_4_Å_of_the_defect_or_described_below,_by_their_numbers_in_this_cell,_xyz_in_Å": "the vacant site: 0.00 0.00 0.00; Ga 37: 0.30 0.80 1.18; Ga 43: -1.37 -0.18 -0.54; In 15: 1.00 -1.99 -0.40; O 110: -1.07 -2.03 -0.72; O 135: 0.99 -0.72 -2.17; O 132: 1.46 -0.37 2.28; Ga 27: 0.24 1.03 -2.52; O 78: 1.66 2.07 0.79; O 144: -0.11 2.47 -1.32; O 165: -1.59 0.55 -2.27; O 128: -2.87 0.00 0.49; O 79: 2.78 -0.94 -0.13; O 126: -0.97 1.75 2.29; Ga 47: 1.66 2.95 -0.89; O 138: 2.22 1.58 -2.21; Ga 58: 3.01 -0.10 -1.79; Ga 38: -2.75 1.28 1.83; O 116: -1.46 -1.31 2.98; Ga 42: 3.22 -0.35 1.56; O 164: 1.07 -3.17 1.32; In 21: 0.32 -2.38 3.06", "atoms": [{"line": "O 1s of atom 135", "is": "the most changed O within 4 Å", "neighbours_(and_how_many_O_each_metal_has)": "Ga at 1.94 Å (5 O), Ga at 1.95 Å (5 O), Ga at 2.15 Å (5 O), In at 2.18 Å (5 O)", "from_the_defect_Å": 2.49, "in_the_perfect_film": "Ga at 1.84 Å (4 O), Ga at 2.03 Å (5 O), Ga at 2.16 Å (5 O), In at 2.25 Å (6 O)", "moved_from_there_Å": 0.34, "initial-state_shift_in_r²SCAN_eV": 0.26, "of_which_the_change_from_the_perfect_film_eV": -0.37, "shift_with_the_hole_eV": {"r²SCAN": 0.18, "LAK": 0.18, "HSE06": 0.19}}, {"line": "Ga 2p of atom 37", "is": "a metal with a share of the trapped electrons", "neighbours": "O at 1.89, 1.93 and 1.98 Å; nearest metal Ga at 2.59 Å", "from_the_defect_Å": 1.46, "in_the_perfect_film": "O at 1.83, 1.85, 1.86 and 1.90 Å; nearest metal Ga at 2.97 Å", "moved_from_there_Å": 0.38, "s_electrons_gained_in_r²SCAN": 0.11, "initial-state_shift_in_r²SCAN_eV": 0.36, "of_which_the_change_from_the_perfect_film_eV": 0.11, "shift_with_the_hole_eV": {"r²SCAN": -0.11, "LAK": -0.08, "HSE06": -0.13}}, {"line": "Ga 2p of atom 43", "is": "a metal with a share of the trapped electrons", "neighbours": "O at 1.83, 1.87 and 1.90 Å; nearest metal Ga at 2.59 Å", "from_the_defect_Å": 1.48, "in_the_perfect_film": "O at 1.81, 1.84, 1.85 and 1.87 Å; nearest metal Ga at 2.87 Å", "moved_from_there_Å": 0.46, "s_electrons_gained_in_r²SCAN": 0.06, "initial-state_shift_in_r²SCAN_eV": 0.08, "of_which_the_change_from_the_perfect_film_eV": 0.1, "shift_with_the_hole_eV": {"r²SCAN": -0.38, "LAK": -0.4, "HSE06": -0.41}}], "other_atoms_within_4_Å": {"columns": "the atom (and its neighbours), its distance from the defect in Å, its initial-state shift in r²SCAN, and the change in that from the perfect film, in eV", "rows": ["In 15 (5 O, was 6 O) 2.26 0.70 0.43", "O 110 (InGa2) 2.40 0.15 0.09", "O 132 (InGa2Zn) 2.73 0.37 -0.04", "Ga 27 (5 O) 2.73 -0.10 -0.12", "O 78 (Ga3) 2.77 0.23 -0.06", "O 144 (InGa2) 2.80 -0.15 0.06", "O 165 (InGa2) 2.83 -0.14 -0.20", "O 128 (InGa2) 2.92 -0.02 -0.31", "O 79 (InGa2) 2.94 0.35 0.28", "O 126 (Ga3) 3.04 0.56 -0.29", "Ga 47 (5 O) 3.50 0.05 -0.07", "O 138 (Ga3Zn) 3.50 0.24 -0.15", "Ga 58 (5 O) 3.50 -0.16 0.37", "Ga 38 (4 O) 3.55 0.14 -0.15", "O 116 (In3) 3.57 -0.48 -0.04", "Ga 42 (4 O) 3.59 0.05 0.04", "O 164 (In2Ga) 3.60 0.32 0.08", "In 21 (6 O) 3.89 -0.05 -0.01"]}, "initial-state_shifts_in_r²SCAN_of_the_cell's_101_O": {"mean_change_from_the_perfect_film_of_the_12_within_4_Å_eV": -0.08, "greatest_eV": {"here": 1.37, "at_the_same_sites_in_the_perfect_film": 1.22}, "number_over_+0.8_eV": {"here": 2, "at_the_same_sites_in_the_perfect_film": 3}}, "mean_seconds_for_one_hole_on_16_vCPUs,_with_the_last_two_starting_from_r²SCAN's_orbitals": {"the start in PBEsol": 252, "r²SCAN": 442, "LAK": 539, "HSE06": 2485}, "run_times": ["r²SCAN ground state, with core levels and field gradients, in VASP, 2 runs (173 to 174 atoms): 530 to 664 s each on 16 vCPUs (AMD EPYC).", "single points with a core hole in r²SCAN, then LAK, then HSE06, in VASP, 3 runs (173 atoms): 2,845 to 4,534 s each on 16 vCPUs (AMD EPYC, Intel Xeon).", "LAK ground state, with core levels and field gradients, in VASP (173 atoms): 1,126 s on 16 vCPUs (AMD EPYC).", "HSE06 ground state, with core levels and field gradients, in VASP (173 atoms): 3,396 s on 16 vCPUs (AMD EPYC)."]}